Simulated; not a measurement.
{"formula": "V4O3F9", "space_group": "C2", "property": "band gap and magnetic moments under pressure", "method": {"name": "r²SCAN+U (U = 1 eV on V), from cells of slightly less and more volume with the shape and atoms relaxed, at 0 K", "program": "dft", "known_error": "In our tests of r²SCAN on nine mostly stiff crystals without moments, the gap's dE/d ln V was on average 1.0 eV from the measured one and its dE/dP 7 meV per GPa, though a soft crystal's error per GPa can be many times that, and those tests say nothing of a magnet's slopes."}, "notes": ["The remaining notes are on the crystal's structure and ground state.", "In our tests on five chlorides and bromides, the gap in r²SCAN with a U was up to 1.5 eV too narrow. We have tested no fluoride, whose gap may be several eV too narrow.", "r²SCAN+U can choose the wrong magnetic order, or give one to a crystal that really has none.", "A U can give moments to a compound with one d electron that really has none, as it does the metal SrVO₃, and VO₂, whose ions really pair."], "caution": "Some of these results are doubtful; see the notes after them.", "structure": {"cell": {"a": 9.252, "b": 5.111, "c": 8.854, "beta": 108.22}, "sites": [["V", "4c", 0.1126, 0, 0.879], ["V", "4c", 0.1191, 0.4568, 0.3708], ["O", "2a", 0, 0.0741, 0], ["O", "4c", 0.0108, 0.2037, 0.2959], ["F", "2b", 0, 0.5856, 0.5], ["F", "4c", 0.0035, 0.6882, 0.201], ["F", "4c", 0.2388, 0.8999, 0.7473], ["F", "4c", 0.2434, 0.7855, 0.4485], ["F", "4c", 0.2465, 0.2929, 0.9499]], "relaxed_in": "r²SCAN+U (U = 1 eV on V)", "starting_structure": "a calculated one from the Materials Project"}, "values": {"gap_slope_with_pressure_meV_per_GPa": 29.6, "gap_slope_with_log_volume_eV": -0.74, "least_direct_gap_slope_with_log_volume_eV": -0.6, "log_moment_slope_with_log_volume": 0.05, "hydrostatic_bulk_modulus_GPa": 25.1}, "ground_state": {"method": "r²SCAN+U", "program": "dft", "energy_above_hull_meV_per_atom": 5, "band_gap_eV": 0.92, "magnetic_order": "antiferromagnetic"}, "notes_on_the_results": {"notes": ["With 2% less and more volume (steps of 0.02 in ln V), and the shape and atoms relaxed, in the same magnetic order, the pressure changes by +0.52 and −0.49 GPa, which is a bulk modulus of 25.1 GPa. Each 1% of volume changes a by 0.05%, b by 0.53% and c by 0.49%, and the angles too.", "The r²SCAN+U gap changes by +15 meV when squeezed and by −15 meV when stretched, so dE/d ln V is −0.74 eV and dE/dP is 29.6 meV per GPa.", "The least direct gap changes by +12 meV when squeezed and by −12 meV when stretched, so its dE/d ln V is −0.60 eV and its dE/dP is 24.0 meV per GPa.", "The integral of the spin density's size, which is 0.40 μB per atom, changes by −0.10% when squeezed and by +0.11% when stretched, so d ln m/d ln V is 0.05.", "A small strain leads to a lower energy, so the structure may be unstable, and these results are for it with its symmetry kept.", "A slope of under 1 eV in the volume is within the method's error, so even its sign is unsure."]}, "run_times": {"this_property": ["r²SCAN+U relaxation in a fixed cell, 7 runs (32 atoms, 108 k-points, spin-polarised): from 63 s (2 steps) to 3.0 min (5 steps) on 16 vCPUs (AMD EPYC), summing to 15 min.", "r²SCAN+U single point with band energies, 3 runs (32 atoms, 108 k-points, bands at 41 k-points, spin-polarised): 63 to 75 s each on 16 vCPUs (AMD EPYC), summing to 3.4 min.", "Together these used 5.0 vCPU-hours."]}}